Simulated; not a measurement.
{"formula": "Pt2CuIn", "space_group": "P4/mmm", "property": "surface energy and work function", "of": {"face": "(0 0 1)", "terminations": ["CuIn, with 2 Pt at 1.89 Å beneath it as cut", "2 Pt, with CuIn at 1.89 Å beneath it as cut"]}, "method": {"name": "r²SCAN on a slab", "program": "dft", "known_error": "In our r²SCAN tests, work functions were 0.2 eV too low on average and up to 0.7 (37 faces of 16 crystals), and five elements' mean surface energies within 21% of measurement; compounds' are untested."}, "notes": ["The surface stress is rough: in our test on one face of a metal, it went from 0.8 to 1.9 N/m with the mesh and the thickness.", "The cut breaks 24.5 Pt–Cu (2.76 Å) and 24.5 Pt–In (2.76 Å) bonds per nm², for the two new faces together.", "The slab's two sides differ, so its energy and stress are their means, and any pair of numbers is in the order of the terminations.", "The slab is bare and stoichiometric. A learned potential (PET-OMat) chose its cut and starting positions, from which r²SCAN relaxed it, with its middle held. A reconstruction may have been missed, and no other thickness was tried.", "The values leave out spin–orbit coupling.", "The remaining notes are on the crystal's structure and ground state.", "A real form can lie above another if it is made at high pressure or temperature. DFT can also misrank two forms, as r²SCAN puts rutile above anatase, and hcp Co above bcc."], "caution": "The crystal's structure or ground state is in some doubt; see the notes after the results.", "values": {"mean_surface_energy_J_per_m2": 1.79, "work_function_eV": [4.15, 5.49], "mean_tensile_surface_stress_averaged_over_directions_N_per_m": 2.2, "outer_atoms_move_out_from_slab_middle_A": [{"Cu": -0.23, "In": 0.09}, {"Pt": -0.07}]}, "structure": {"cell": {"a": 4.042, "c": 3.774}, "sites": [["Pt", "2e", 0, 0.5, 0.5], ["Cu", "1a", 0, 0, 0], ["In", "1c", 0.5, 0.5, 0]], "relaxed_in": "r²SCAN", "starting_structure": "a calculated one from the Materials Project", "slab": {"atoms": 16, "thickness_A": 15.1, "surface_cell": {"a": 4.04, "b": 4.04, "gamma": 90.0}}}, "ground_state": {"method": "r²SCAN", "program": "dft", "energy_above_hull_meV_per_atom": 9, "magnetic_order": "none"}, "notes_on_the_results": {"notes": ["Another cut of this face gives 1.59 J/m².", "The remaining notes are on the crystal's structure and ground state.", "The crystal lies 9 meV per atom above another structure of this formula, one from OQMD in space group I4/mmm."]}, "run_times": {"this_property": ["The learned potential PET-OMat, first guess at the structure, which DFT may not use (4 atoms): 7 s on 4 vCPUs (Intel Xeon).", "The learned potential PET-OMat, screening and relaxations of candidate slabs, 3 runs (at most 112 atoms): from 18 s (1 face) to 82 s (13 faces) on 16 vCPUs (Intel Xeon), summing to 2.0 min.", "r²SCAN relaxation in a fixed cell, 4 runs (cell with vacuum): from 12 s (16 atoms, 81 k-points, 4 steps) to 42 s (32 atoms, 49 k-points, 5 steps) on 16 vCPUs (AMD EPYC), summing to 1.8 min.", "r²SCAN single point, 3 runs (cell with vacuum): from 27 s (16 atoms, 210 k-points) to 62 s (32 atoms, 100 k-points) on 16 vCPUs (AMD EPYC), summing to 2.1 min.", "r²SCAN single point, 5 runs: from 16 s (4 atoms, 3,528 k-points) to 47 s (16 atoms, 196 k-points, cell with vacuum) on 4 vCPUs (AMD EPYC), summing to 2.3 min.", "Together these used 1.7 vCPU-hours.", "These runs were for 4 cuts of its faces together."]}}